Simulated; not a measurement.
{"fragment": "CH3CHOH", "formula": "C2H5O", "covered_by": "PhEt*, 2 in the cell, or 1.3 a nm²", "abbreviations": {"PhEt": "ethylbenzene, C8H10"}, "face": "Ru(0001)", "about": "Part of a network of reactions for the thermal atomic layer deposition of Ru on itself. The slab was cut from the crystal at rev-vdW-DF2's lattice (a = 2.711, c = 4.276 Å), and is 6.4 Å thick, with its lowest 50% of atoms held. In rev-vdW-DF2's tests of this slab with Cl, CO and an adatom, a finer k-mesh than the energies' moved an energy of adsorption by up to 0.01 eV (0.5%), a wider cell (where the site was the same) by 0.01 eV (0.6%), and more held layers by 0.07 eV (3.3%), where the percentages are of those energies' mean size.", "method": "Plane-wave PAW DFT in our DFT code. rev-vdW-DF2 made the structures and vibrations, from starts that learned potentials proposed, and r²SCAN+rVV10, optB88-vdW and RPBE are single points on those structures. optB88-vdW is close kin to rev-vdW-DF2, so their agreement shows little. RPBE has no dispersion, so it binds large fragments too weakly, to the slab and to each other. A star marks what is adsorbed. Energies are electronic, with no zero-point energy unless they say so. PET-MAD ran with D3 dispersion. The slab is Ru100, with its lowest 50 atoms held, in a cell of 1.59 nm² by 25 Å, with a dipole correction. Its k-mesh is 2×2 shifted for structures and 3×3 shifted for energies, which are extrapolated from a Gaussian smearing of 0.2 eV. Each energy had a search for lower electronic states. rev-vdW-DF2's also tested for a magnet, and the other methods have spin only where it found one. In a bond or a structure the slab's atoms are marked (s) and the layer's (l), and z is from the slab's highest atom under the layer alone. Atoms count as bonded within 1.22 times the sum of their covalent radii plus 0.1 Å, and hollows of different stacking aren't told apart. Wavenumbers are with the slab held still, so by the reduced mass the stretch of a bond to one of its atoms is too low, by up to about half where that atom is much the lighter. The layer is held still too, so the stretch of a heavy atom's bond to one of its light atoms can be several times too low. The layer's copies are spectators, and whatever the equation names is added to them. Every structure has that same count, which stay whole on the slab but are arranged anew, and its energy is taken against the layer alone, as its own search arranged it, which needn't be the lowest way. What is added can squeeze the spectators into the rest of a small cell, which can cost more than on a wide face at this coverage. Only a metal atom that is added, bare or in a complex, may bond to spectators, and not if one of its ligands is their like. Any other bond to one counts as another species, and so as another step. Whether such a layer would form, or last at a process's temperature, isn't tested here.", "the_layer_alone_in_rev-vdW-DF2": {"copies_by_their_bonds": {"C to 1 Ru (×5)": 2}}, "known_errors": ["Against 9 binding energies of H, O and small molecules on Ru, Rh and Ir, derived from measurements, the mean absolute error was 0.33 eV (29% of the mean size) in rev-vdW-DF2, 0.49 (43%) in r²SCAN+rVV10, 0.33 (29%) in optB88-vdW and 0.29 (25%) in RPBE. In rev-vdW-DF2, all of them were too strong. RPBE's error is mostly that of NH₃ and two alkanes, which it binds too weakly or not at all. In rev-vdW-DF2, 7 differences between them of over 0.2 eV (0.61 on average) were 25% off, and 100% had the right sign. So rev-vdW-DF2 missed our pass mark (0.2 eV and 25%, with differences under 50% off and 85% right in sign). Trends between faces are barely tested. No measured case had a halogen, a precursor or a large ligand, or was on Mo or a compound.", "That check is of clean faces. Among spectators only two values were checked, water's binding among O on Ru and CO's barrier to burning among O on Rh (with 0.44 of a layer, against the measured 0.5), and the mean absolute error was 0.18 eV (20% of the mean size) in rev-vdW-DF2, 0.33 (37%) in r²SCAN+rVV10, 0.18 (21%) in optB88-vdW and 0.27 (30%) in RPBE. These are too few for a pass.", "A lower arrangement may exist. A fragment that is no step's reactant has seldom had such a start.", "Of 161 random states and tops on covered faces, a search twice as long from another seed found one lower by over 0.1 eV for 29 (18%), by 1.12 eV at most, and only a higher one for 25. It found one for 1 of the 2 that had none.", "In 14 random cases with no spin in the narrower cells, VASP's r²SCAN+rVV10 gave the saddles' heights over their two ends within 0.008 eV of this program's on average (1.0% of their mean size), and 0.04 eV at worst."], "search": "The learned potential PET-MAD relaxed 73 starts, and then 32 changes to the lowest. Some were set aside, as it broke up (4 starts); it bonded to a spectator (4 starts). Another learned potential relaxed the lowest again. DFT relaxed 4 of the proposed structures.", "reaction": "2 CH4(g) + H2O(g) → CH3CHOH* + 2.5 H2(g)", "its_energy_eV": {"covered": {"rev-vdW-DF2": 1.41, "r²SCAN+rVV10": 1.48, "optB88-vdW": 1.36, "RPBE": 2.68, "range": "1.32 eV, 76% of their mean size (0.12 eV without RPBE)", "signs": "agree"}, "clean": {"rev-vdW-DF2": 1.23, "r²SCAN+rVV10": 1.24, "optB88-vdW": 1.26, "RPBE": 2.47}}, "rise_from_the_clean_face_eV": {"rev-vdW-DF2": 0.19, "r²SCAN+rVV10": 0.23, "optB88-vdW": 0.1, "RPBE": 0.21, "range": "0.13 eV, 71% of their mean size (0.13 eV without RPBE)", "signs": "agree"}, "in_rev-vdW-DF2": {"bonded": "C to 1 Ru; O to 1 Ru", "bonded_on_the_clean_face": "C to 2 Ru; H to 1 Ru; O to 1 Ru", "bonds_to_the_slab_Å": {"C5–Ru(s)": [2.14], "O7–Ru(s)": [2.25]}, "own_bonds_Å": {"C1–H2": 1.11, "C1–H3": 1.1, "C1–H4": 1.1, "C1–C5": 1.52, "C5–H6": 1.1, "C5–O7": 1.49, "O7–H8": 0.99}, "bader_charge_e": -0.29, "bader_charges_e": {"C1": 0.01, "H2": -0.01, "H3": 0.0, "H4": 0.01, "C5": 0.2, "H6": -0.01, "O7": -1.02, "H8": 0.53}, "work_function_eV": {"the_layer_alone": 3.92, "with_it": 3.79}, "wavenumbers_cm-1": "69 112 139 213 246 294 406 473 574 726 899 976 1019 1096 1205 1305 1336 1412 1422 2883 2909 2956 2999 3382", "to_the_nearest_spectators_Å": ["H6–H(l) 2.13", "O7–H(l) 2.57"], "structure_Å": "C1 0.00 0.00 3.06; H2 -0.34 0.29 4.08; H3 0.91 0.57 2.81; H4 0.28 -1.06 3.08; C5 -1.10 0.21 2.04; H6 -2.00 -0.35 2.35; O7 -1.58 1.62 2.13; H8 -0.78 2.19 2.17; Ru(s) -0.66 -0.27 0.01; Ru(s) -1.99 2.03 -0.06; H(l) -4.09 -0.67 2.61; H(l) -2.69 3.91 2.54"}, "notes": ["Some of the clean face's values are from a cell of another width."], "run_times": ["a search for a fragment's layers with the learned potential PET-MAD (208 atoms): 3,954 s on 16 vCPUs (AMD EPYC).", "anneals by molecular dynamics, and relaxations with a learned potential, and not DFT (136 atoms): 114 s on one shared H100.", "relaxations with a learned potential, and not DFT, 2 runs (136 to 144 atoms): 2 s each on one shared H100.", "rev-vdW-DF2 relaxation of a slab in our DFT code, 8 runs (136 to 144 atoms): 195 to 1,969 s each on 16 vCPUs (AMD EPYC, Intel Xeon).", "rev-vdW-DF2 single point on a slab in our DFT code, with a search for lower electronic states, 3 runs (136 to 144 atoms): 80 to 1,667 s each on 16 vCPUs (AMD EPYC, Intel Xeon).", "a search for a fragment's poses with the learned potential PET-MAD (108 atoms): 551 s on 16 vCPUs (AMD EPYC).", "a search for a fragment's poses among spectators with the learned potential PET-MAD (144 atoms): 1,162 s on 16 vCPUs (Intel Xeon).", "r²SCAN+rVV10 single point on a slab in our DFT code, with a search for lower electronic states, 2 runs (136 to 144 atoms): 408 to 437 s each on 16 vCPUs (AMD EPYC).", "optB88-vdW single point on a slab in our DFT code, with a search for lower electronic states, 2 runs (136 to 144 atoms): 120 to 552 s each on 16 vCPUs (AMD EPYC, Intel Xeon).", "RPBE single point on a slab in our DFT code, with a search for lower electronic states, 2 runs (136 to 144 atoms): 109 to 113 s each on 16 vCPUs (AMD EPYC).", "rev-vdW-DF2 force constants of an adsorbate by finite differences in our DFT code, 2 runs (144 atoms): 1,482 to 3,410 s each on 16 vCPUs (Intel Xeon)."]}